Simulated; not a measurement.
{"formula": "NiSnGe", "space_group": "Pnma", "property": "Bader charges", "method": {"name": "r²SCAN, with Bader's analysis of the density", "program": "our DFT code", "known_error": "In our tests on over 100 crystals, our DFT code's and VASP's mean charges of an element differed by 0.01 e in the median, and by about 0.3 e at most, in perchlorates, where our DFT code's match a calculation with all the electrons."}, "notes": ["A Bader charge is not an oxidation state: in a salt it's usually smaller, and in an alloy it also counts how the atoms share the space.", "Our own script averages the atoms' charges, and gives any maximum of the density on a bond between two like atoms of a non-metal or metalloid to those atoms.", "Electrons between the atoms, as in an electride, count as an atom's unless the density has a maximum there.", "The values leave out spin–orbit coupling.", "The remaining notes are on the crystal's structure and ground state.", "r²SCAN puts grey tin, the reference for Sn, about 0.1 eV per atom too far below white tin, the metal (against the real difference in Mehl et al., arXiv:2010.07168). So a metal's formation energy can be about 0.1 eV too high for each Sn atom, as our fit to measured intermetallics also finds, with a wide scatter. That changes its energy above the hull only where elemental Sn is a competing phase."], "values": {"mean_charges_e": {"Ni": -0.41, "Sn": 0.41, "Ge": 0.0}, "mean_basin_volumes_Å3": {"Ni": 14.0, "Sn": 20.8, "Ge": 18.5}}, "structure": {"cell": {"a": 8.521, "b": 4.191, "c": 5.962}, "sites": [["Ni", "4c", 0.1164, 0.25, 0.2316], ["Sn", "4c", 0.3683, 0.25, 0.9943], ["Ge", "4c", 0.3781, 0.25, 0.4945]], "relaxed_in": "r²SCAN", "starting_structure": "a calculated one from the Alexandria database"}, "ground_state": {"method": "r²SCAN", "program": "our DFT code", "energy_above_hull_meV_per_atom": 88, "magnetic_order": "none"}, "run_times": {"this_property": ["Our DFT code, r²SCAN single point with Bader charges (12 atoms, 420 k-points): 15 s on 16 vCPUs (Intel Xeon)."]}}